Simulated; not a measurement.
{"formula": "Zr5Bi", "space_group": "Cmmm", "property": "magnetic moments under pressure", "method": {"name": "r²SCAN, from cells of slightly less and more volume with the shape and atoms relaxed, at 0 K", "program": "dft", "known_error": "In our tests of r²SCAN on three strongly magnetic metals, the net moment's fall with pressure was within 12% of the measured one in two of them, but three times too small in YFe₂, and in 29 crystals whose d ln m/d ln V was 1 or more, another meta-GGA found no magnetic order in half, and typically differed by a factor of two in the rest."}, "notes": ["The values leave out spin–orbit coupling."], "caution": "The crystal's structure or ground state is in some doubt; see the notes after the results.", "values": {"log_moment_slope_with_log_volume": 4.34, "hydrostatic_bulk_modulus_GPa": 94.4}, "structure": {"cell": {"a": 4.455, "b": 14.46, "c": 4.344}, "sites": [["Zr", "2a", 0, 0, 0], ["Zr", "4i", 0, 0.3296, 0], ["Zr", "4j", 0, 0.17, 0.5], ["Bi", "2c", 0.5, 0, 0.5]], "relaxed_in": "r²SCAN", "starting_structure": "a calculated one from the Alexandria database"}, "ground_state": {"method": "r²SCAN", "program": "dft", "energy_above_hull_meV_per_atom": 54, "magnetic_order": "ferromagnetic"}, "notes_on_the_results": {"notes": ["With 2% less and more volume (steps of 0.02 in ln V), and the shape and atoms relaxed, in the same magnetic order, the pressure changes by +1.96 and −1.82 GPa, which is a bulk modulus of 94.4 GPa. Each 1% of volume changes a by 0.29%, b by 0.35% and c by 0.37%.", "The integral of the spin density's size, which is 0.07 μB per atom, changes by −8.97% when squeezed and by +8.37% when stretched, so d ln m/d ln V is 4.34. The net moment changes by −0.035 and +0.032 μB per formula unit.", "The remaining notes are on the crystal's structure and ground state.", "DFT often gives a metal weak moments that the real one lacks, so this one's may not be real."]}, "run_times": {"this_property": ["r²SCAN relaxation in a fixed cell, 6 runs (6 atoms, 672 k-points, spin-polarised): from 17 s (1 step) to 33 s (3 steps) on 16 vCPUs (AMD EPYC), summing to 2.6 min."]}}